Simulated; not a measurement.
{"material": "amorphous Si₇₀P₁₆Ge₁₄ oxide", "family": "silicate glasses and oxynitrides", "design": {"base": "Si", "second": "Ge", "second_percent": 14, "third": "P", "third_percent": 16, "fourth": null, "fourth_percent": 0, "nitrogen": 0}, "nominal_atomic_percent": {"Ge": 4.55, "O": 67.53, "P": 5.19, "Si": 22.73}, "method": "One cell of this glass, which learned potentials quenched from the melt and DFT then relaxed. One cell's values scatter about the glass's. Springs kept the hot anions from pairing. So fast a quench leaves more disorder than a real glass has, and the composition may really crystallise or unmix. VASP then calculated the cells in r²SCAN+rVV10 at one k-point, without spin. A cell counts as relaxed if no force is over 0.15 eV/Å. A learned potential proposes how the ions follow a strain or a field, and directions in which it slides are pinned. That can leave one cell's modulus a fifth too high. The moduli are Voigt's averages, an upper bound. Neighbours are counted within 1.32 times the cation's usual distance to its three nearest anions, and their means are over the cations. The mean bond length averages each kind of bond's median. The formation energy is from the elements' crystals and molecules, whose runs had their own cutoff and k-meshes, with no correction. The electrons' responses are plain r²SCAN's. The spectrum is of independent electrons on a finer mesh, with the empty bands raised by HSE06's shift. Tauc's line is fitted where α is 30,000 to 100,000 per cm, and no gap is given where it ends well below the cells' lowest transitions. The index is at 633 nm, from ε∞ in a finite field, with that spectrum's dispersion.", "check_against_measurements": {"summary": "Against measurements on dense films and bulk glasses of oxides and oxynitrides, this method's mean error, and its root-mean-square error in a change, were: density 1% low and 5% (45 cases); Young's modulus 18% low and 21% (29 cases); index 1% high and 3% (34 cases); dielectric constant κ 3% low and 37% (76 cases); Tauc gap 13% low and 23% (31 cases, and 1 with no value). Over amorphous materials of all sorts, they were 1% high and 2% for 50 bond lengths, and 1% high and 13% for 53 coordination numbers. No formation energy or thermal conductivity was compared.", "properties": {"density": {"bar": "met", "least_change_taken_as_resolved": "12%"}, "Young's modulus": {"bar": "missed, with an error in a change of 21% (23% among films), against a bar of 11% and 64% for predicting no change", "least_change_taken_as_resolved": "26%"}, "refractive index": {"bar": "missed, with an error in a change of 4.1% among films, against a bar of 3.5% and 19% for predicting no change", "least_change_taken_as_resolved": "7%"}, "dielectric constant κ": {"bar": "missed, with an error in a change of 37% (45% among films), against a bar of 15% and 90% for predicting no change", "least_change_taken_as_resolved": "57%"}, "Tauc gap": {"bar": "missed, with an error in a change of 23%, against a bar of 9% and 39% for predicting no change", "least_change_taken_as_resolved": "26%"}, "mean bond length": {"bar": "missed, with an error in a change of 2.7% among films, against a bar of 2% and 22% for predicting no change", "least_change_taken_as_resolved": "4%"}, "mean coordination number": {"bar": "missed, with an error in a change of 13% (15% among films), against a bar of 10% and 69% for predicting no change", "least_change_taken_as_resolved": "17%"}}}, "atoms_in_the_cell": {"Ge": 5, "O": 69, "P": 6, "Si": 22}, "density_g_per_cm3": 2.406, "youngs_modulus_gpa": 46.489, "mean_coordination": 4.03, "mean_bond_length_angstrom": 1.632, "formation_energy_ev_per_atom": -2.597, "bulk_modulus_gpa": 30.704, "shear_modulus_gpa": 18.631, "failures": [], "structure_from_the_learned_potential": {"cubic_cell_side_angstrom": 11.625, "positions_angstrom": {"Ge": [[3.682, 0.263, 3.103], [7.577, 11.204, 4.19], [4.923, 3.712, 11.065], [1.898, 11.0, 9.926], [8.269, 3.846, 11.043]], "O": [[6.572, 4.168, 11.03], [7.864, 11.608, 9.889], [4.581, 2.07, 11.523], [0.367, 0.445, 7.553], [7.305, 7.363, 4.427], [5.894, 6.985, 11.172], [11.533, 2.868, 9.255], [1.539, 5.736, 0.675], [0.525, 10.144, 9.253], [4.941, 8.917, 9.68], [6.274, 1.842, 9.201], [1.977, 4.02, 8.109], [11.261, 6.135, 10.414], [6.173, 3.539, 4.924], [6.289, 2.854, 2.672], [6.852, 0.756, 0.559], [5.85, 5.531, 3.202], [2.114, 7.885, 4.376], [1.658, 3.362, 1.75], [6.426, 10.045, 3.557], [10.679, 0.564, 9.881], [3.258, 10.788, 8.831], [10.739, 4.009, 2.189], [5.349, 9.248, 5.764], [6.719, 0.979, 4.69], [3.85, 8.27, 0.246], [9.782, 6.479, 2.428], [8.257, 8.285, 6.883], [6.316, 9.099, 0.221], [1.266, 8.054, 11.298], [1.574, 1.042, 10.25], [8.557, 6.067, 6.402], [5.93, 11.054, 8.4], [4.247, 4.26, 9.534], [4.269, 1.617, 4.051], [8.757, 2.173, 11.167], [11.194, 10.991, 2.279], [8.667, 4.79, 0.809], [2.228, 6.088, 9.768], [2.041, 3.714, 10.773], [2.348, 10.386, 11.491], [2.225, 8.995, 2.09], [0.106, 8.126, 2.842], [9.167, 4.546, 9.732], [9.212, 11.234, 0.487], [4.67, 0.098, 1.698], [2.069, 0.451, 2.63], [8.46, 7.608, 11.342], [3.953, 4.534, 0.701], [11.543, 1.67, 2.861], [9.813, 10.649, 7.854], [3.958, 10.354, 3.949], [1.064, 10.175, 3.977], [0.206, 2.841, 6.555], [6.979, 6.629, 8.47], [8.706, 11.605, 2.97], [7.795, 0.713, 7.506], [11.135, 5.014, 7.997], [8.39, 10.582, 5.591], [11.43, 2.269, 0.247], [7.019, 7.328, 1.833], [0.609, 0.679, 4.935], [8.324, 4.528, 3.38], [9.513, 6.92, 8.599], [9.795, 7.914, 4.62], [9.918, 1.054, 6.115], [5.005, 8.109, 3.453], [4.941, 11.208, 10.821], [9.364, 9.132, 2.25]], "P": [[6.936, 0.607, 8.78], [5.132, 8.356, 11.082], [8.2, 6.925, 7.739], [5.158, 9.445, 4.336], [7.175, 7.687, 0.362], [1.409, 8.777, 3.472]], "Si": [[2.336, 4.311, 0.653], [2.305, 8.932, 0.512], [2.653, 4.522, 9.48], [0.395, 3.658, 7.933], [5.265, 0.696, 0.341], [9.423, 4.921, 2.215], [0.116, 2.79, 1.777], [8.998, 11.523, 6.749], [0.596, 0.178, 3.344], [11.109, 11.23, 8.628], [8.518, 7.451, 5.468], [5.793, 2.155, 4.107], [11.536, 1.275, 6.22], [6.742, 4.208, 3.517], [9.658, 10.733, 1.977], [10.151, 7.922, 3.02], [1.128, 6.487, 10.919], [0.096, 1.741, 10.384], [6.244, 7.076, 3.278], [10.273, 5.616, 9.236], [8.232, 0.653, 11.363], [4.741, 10.575, 9.375]]}}, "structure_relaxed_by_dft": {"cubic_cell_side_angstrom": 11.616, "positions_angstrom": {"Ge": [[3.677, 0.266, 3.101], [7.577, 11.188, 4.155], [4.914, 3.708, 11.061], [1.899, 11.002, 9.915], [8.258, 3.837, 11.039]], "O": [[6.563, 4.174, 11.079], [7.88, 11.588, 9.866], [4.58, 2.057, 11.499], [0.365, 0.448, 7.538], [7.303, 7.385, 4.413], [5.884, 6.987, 11.155], [11.518, 2.877, 9.247], [1.517, 5.72, 0.686], [0.535, 10.13, 9.238], [4.926, 8.916, 9.678], [6.323, 1.849, 9.186], [1.964, 4.022, 8.108], [11.225, 6.111, 10.418], [6.185, 3.525, 4.931], [6.268, 2.853, 2.665], [6.862, 0.74, 0.551], [5.842, 5.527, 3.224], [2.161, 7.903, 4.379], [1.656, 3.34, 1.758], [6.418, 10.043, 3.501], [10.677, 0.563, 9.867], [3.262, 10.809, 8.82], [10.735, 4.005, 2.203], [5.398, 9.27, 5.729], [6.718, 0.968, 4.664], [3.822, 8.24, 0.228], [9.772, 6.476, 2.452], [8.221, 8.296, 6.902], [6.285, 9.093, 0.237], [1.223, 8.046, 11.314], [1.581, 1.056, 10.254], [8.51, 6.078, 6.406], [5.935, 11.054, 8.398], [4.245, 4.273, 9.533], [4.254, 1.617, 4.062], [8.761, 2.167, 11.157], [11.21, 10.957, 2.253], [8.693, 4.797, 0.796], [2.206, 6.093, 9.776], [2.039, 3.717, 10.766], [2.353, 10.374, 11.475], [2.219, 8.994, 2.091], [0.123, 8.106, 2.882], [9.128, 4.536, 9.708], [9.222, 11.205, 0.469], [4.689, 0.104, 1.715], [2.07, 0.436, 2.596], [8.453, 7.639, 11.356], [3.947, 4.524, 0.717], [11.513, 1.645, 2.846], [9.815, 10.624, 7.832], [3.959, 10.347, 3.944], [1.069, 10.164, 3.981], [0.185, 2.839, 6.548], [6.945, 6.641, 8.48], [8.725, 11.598, 2.953], [7.802, 0.688, 7.484], [11.102, 5.015, 7.985], [8.386, 10.548, 5.556], [11.408, 2.285, 0.243], [6.997, 7.304, 1.824], [0.639, 0.693, 4.917], [8.312, 4.521, 3.37], [9.472, 6.915, 8.603], [9.788, 7.924, 4.646], [9.918, 1.018, 6.072], [4.996, 8.112, 3.44], [4.944, 11.187, 10.826], [9.367, 9.12, 2.265]], "P": [[6.955, 0.602, 8.764], [5.11, 8.35, 11.074], [8.162, 6.931, 7.748], [5.166, 9.449, 4.306], [7.162, 7.689, 0.366], [1.429, 8.772, 3.477]], "Si": [[2.328, 4.301, 0.665], [2.287, 8.921, 0.512], [2.648, 4.534, 9.471], [0.385, 3.667, 7.92], [5.271, 0.691, 0.347], [9.421, 4.918, 2.217], [0.111, 2.783, 1.78], [8.997, 11.484, 6.721], [0.606, 0.167, 3.329], [11.104, 11.214, 8.613], [8.495, 7.47, 5.48], [5.781, 2.151, 4.111], [11.532, 1.274, 6.197], [6.734, 4.2, 3.522], [9.667, 10.713, 1.959], [10.154, 7.914, 3.045], [1.099, 6.477, 10.924], [0.097, 1.75, 10.375], [6.233, 7.072, 3.277], [10.241, 5.608, 9.228], [8.241, 0.642, 11.344], [4.741, 10.575, 9.372]]}}, "run_times": ["melt and quench on the learned potential PET-MAD-S 1.6 (with VASP's single points, to correct its pressure), 6 runs (98 to 102 atoms): 4,239 to 5,712 s each on 4 vCPUs (AMD EPYC).", "r²SCAN+rVV10 relaxation in VASP, 6 runs (98 to 102 atoms): 316 to 818 s each on 16 vCPUs (AMD EPYC, Intel Xeon).", "r²SCAN response to a field in VASP, 4 runs (98 to 102 atoms): 970 to 2,002 s each on 16 vCPUs (AMD EPYC).", "r²SCAN response to a field in VASP (again, by damped steps, as the Born charges had missed their sum rule), 4 runs (98 to 102 atoms): 1,234 to 1,799 s each on 16 vCPUs (AMD EPYC).", "r²SCAN+rVV10 force constants in VASP, 4 runs (98 to 102 atoms): 503 to 1,126 s each on 16 vCPUs (AMD EPYC, Intel Xeon).", "r²SCAN+rVV10 elastic constants in VASP, 6 runs (98 to 102 atoms): 847 to 2,669 s each on 16 vCPUs (AMD EPYC, Intel Xeon).", "HSE06 levels in VASP, 4 runs (98 to 102 atoms): 104 to 223 s each on 16 vCPUs (AMD EPYC, Intel Xeon).", "r²SCAN optical spectrum in VASP, 4 runs (98 to 102 atoms): 386 to 437 s each on 16 vCPUs (AMD EPYC)."]}